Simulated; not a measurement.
{"formula": "La6ZnIn5", "space_group": "Cmmm", "property": "orbital make-up of the electronic states", "method": {"name": "r²SCAN, with Löwdin's projections of the states", "program": "our DFT code", "known_error": "In our tests on 61 crystals, our DFT code and VASP agreed within 0.05 eV on a centre and 1 point on a share nine times in ten, but another choice of orbitals often changes a share by 10 to 60% of itself, and typically moves a centre by 0.1 eV, or by 0.3 for an early metal's d and 0.7 for a metal's p."}, "notes": ["Our DFT code projects the states on free atoms' orbitals, made orthogonal by Löwdin's method, and our own script averages over energy, so counts and shares are approximate.", "A shell's centre is the mean energy of the middle 80% of its filled states, over all its element's atoms, and its marks are the means around their 10% and 90% points. Its count includes its share of the bonds, so a formally empty shell has one too.", "In our tests against measurement (in arXiv:1505.05245 and arXiv:2007.11150), r²SCAN put the d states of Zn and Cd 1.6 to 3.2 eV too high.", "Energies are from the Fermi level, and states are counted down to −12 eV, or −17 for La 5d, Zn 3d, In 5s and In 5p. A shell may have gaps between its marks, so its centre is a mean and needn't be a level. Weight in a distant band can pull a mark far out, and the centre too.", "Densities of states are of both spins, and are converged to about 5%, except beside narrow peaks and in dips. Those at the Fermi level are averaged over about 0.1 eV, so beside a steep edge they take in its tail.", "The rest of the states lies in shells that aren't named, such as most elements' outer s, or in no orbital, as between the atoms. Most metals' empty p shells aren't projected on, so their neighbours' counts and shares take in part of that weight.", "The d shell of La is wide enough to take in part of the neighbours' states, so its weight in the filled states and at the Fermi level can be too high.", "The f shell of La is empty in the free atom, so its count is mixed in from other states, and its weight in the filled states and at the Fermi level depends much on the projection.", "These states are calculated without spin–orbit coupling, which would split In 5p."], "structure": {"cell": {"a": 5.564, "b": 16.715, "c": 7.849}, "sites": [["La", "4k", 0, 0, 0.243], ["La", "8n", 0, 0.3367, 0.2451], ["Zn", "2b", 0.5, 0, 0], ["In", "2c", 0.5, 0, 0.5], ["In", "4i", 0, 0.1662, 0], ["In", "4j", 0, 0.1684, 0.5]], "relaxed_in": "r²SCAN", "starting_structure": "a calculated one from the Alexandria database"}, "values": {"filled_shells": {"La 5d": {"electrons_per_atom": 2.2, "centre_eV": -1.65, "lower_mark_eV": -5.1, "upper_mark_eV": -0.2}, "La 4f": {"electrons_per_atom": 0.1, "centre_eV": -0.92, "lower_mark_eV": -3.2, "upper_mark_eV": -0.2}, "Zn 3d": {"electrons_per_atom": 10.0, "centre_eV": -7.1, "lower_mark_eV": -7.1, "upper_mark_eV": -7.1}, "In 5s": {"electrons_per_atom": 1.2, "centre_eV": -5.3, "lower_mark_eV": -6.2, "upper_mark_eV": -3.6}, "In 5p": {"electrons_per_atom": 2.0, "centre_eV": -1.38, "lower_mark_eV": -3.4, "upper_mark_eV": -0.3}}, "states_at_the_fermi_level_per_eV_per_atom": 0.61, "mean_states_per_eV_per_atom_in_ranges_from_the_fermi_level": {"−1.5 to 0 eV": 0.82, "−0.3 to 0 eV": 0.98, "0 to 0.3 eV": 0.48, "0 to 1.5 eV": 1.19}, "shares_at_the_fermi_level_percent": {"La 5d": 68, "In 5p": 18, "La 4f": 6, "In 5s": 2, "the rest": 6}, "states_at_the_fermi_level_per_eV_per_atom_of_its_element": {"La 5d": 0.83, "La 4f": 0.073, "Zn 3d": 0.006, "In 5s": 0.034, "In 5p": 0.27}}, "ground_state": {"method": "r²SCAN", "program": "our DFT code", "energy_above_hull_meV_per_atom": 23, "magnetic_order": "none"}, "notes_on_the_results": {"notes": ["Within 1.5 eV of the Fermi level the density of states, per eV and atom and averaged over about 0.1 eV, is highest (2.17) at +0.90 eV. Within 1.5 eV of the Fermi level it is lowest (0.28) at +0.35 eV."]}, "run_times": {"this_property": ["Our DFT code, r²SCAN single point with density of states (12 atoms, 245 k-points, 1,521-point k-mesh for the density of states): 65 s on 16 vCPUs (AMD EPYC)."]}}